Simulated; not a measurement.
{"formula": "Sr2HgBiP", "space_group": "P2_1/m", "property": "Bader charges", "method": {"name": "r²SCAN+rVV10, with Bader's analysis of the density", "program": "our DFT code", "known_error": "In our tests on over 100 crystals, our DFT code's and VASP's mean charges of an element differed by 0.01 e in the median, and by about 0.3 e at most, in perchlorates, where our DFT code's match a calculation with all the electrons."}, "notes": ["A Bader charge is not an oxidation state: in a salt it's usually smaller, and in an alloy it also counts how the atoms share the space.", "Our own script averages the atoms' charges, and gives any maximum of the density on a bond between two like atoms of a non-metal or metalloid to those atoms.", "Electrons between the atoms, as in an electride, count as an atom's unless the density has a maximum there.", "The values leave out spin–orbit coupling."], "caution": "The crystal's structure or ground state is in some doubt; see the notes after the results.", "values": {"mean_charges_e": {"Sr": 1.44, "Hg": -0.4, "Bi": -0.98, "P": -1.5}, "mean_basin_volumes_Å3": {"Sr": 21.5, "Hg": 32.8, "Bi": 50.1, "P": 35.4}}, "structure": {"cell": {"a": 7.881, "b": 4.576, "c": 9.318, "beta": 106.24}, "sites": [["Sr", "2e", 0.1892, 0.25, 0.3948], ["Sr", "2e", 0.2196, 0.25, 0.9758], ["Hg", "2e", 0.5156, 0.25, 0.7376], ["Bi", "2e", 0.7154, 0.25, 0.3005], ["P", "2e", 0.8398, 0.25, 0.8223]], "relaxed_in": "r²SCAN+rVV10", "starting_structure": "a calculated one from the Alexandria database"}, "ground_state": {"method": "r²SCAN+rVV10", "program": "our DFT code", "energy_above_hull_meV_per_atom": 16, "magnetic_order": "none"}, "notes_on_the_results": {"notes": ["The remaining notes are on the crystal's structure and ground state.", "The ground state's bands, in r²SCAN+rVV10, touch or overlap only slightly, and that functional can close a real gap."]}, "run_times": {"this_property": ["Our DFT code, r²SCAN+rVV10 single point with Bader charges (10 atoms, 280 k-points): 24 s on 16 vCPUs (Intel Xeon)."]}}